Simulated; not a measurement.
{"formula": "CdIn2Se4", "space_group": "Fd-3m", "property": "relaxed structure and formation energy", "method": {"name": "r²SCAN+rVV10", "program": "dft"}, "notes": ["A learned potential took the relaxation's first steps, and DFT finished it. No distortion of lower symmetry was looked for, except any that an order of spins or orbitals brings, so the crystal may be unstable against one.", "The hull is built from a list of measured and predicted phases of these elements, in the same method. Most of those were relaxed by a learned potential and then loosely by DFT, which in a few left the potential's cell as it was.", "The formation energy is relative to hcp Cd, fcc In and trigonal Se."], "caution": "Some of these results are doubtful; see the notes after them.", "values": {"formation_energy_eV_per_atom": -0.71, "energy_above_hull_meV_per_atom": 0, "cohesive_energy_eV_per_atom": 3.2, "band_gap_eV": 0.79, "gap_is_direct": false, "least_direct_gap_eV": 0.92, "density_g_per_cm3": 5.92, "volume_Å3_per_atom": 26.35, "magnetic_order": "none", "dimensions_of_bonding": 3, "is_polar": false, "nearest_neighbours_Å": {"Cd–Se": 2.64, "In–Se": 2.75}, "neighbours": {"Cd": "4 Se at 2.64 Å [CdSe₄ tetrahedron]", "In": "6 Se at 2.75 Å [InSe₆ octahedron, angles 86 to 94°]", "Se": "1 Cd at 2.64 Å and 3 In at 2.75 Å"}, "lowest_mixture_of_other_formulas": [{"formula": "In2Se3", "space_group": "I4_1/amd", "share_of_atoms": 0.714, "formation_energy_eV_per_atom": -0.674, "structure_is_by_analogy": true}, {"formula": "CdSe", "space_group": "P6_3mc", "share_of_atoms": 0.286, "formation_energy_eV_per_atom": -0.726, "structure_is_from": "the Materials Project"}], "energy_above_that_mixture_meV_per_atom": -21}, "measured": ["Measured on CdIn2Se4 (α, P-42m): band gap 1.55 eV (indirect, photoconductivity).", "Measured on CdIn2Se4 (phase not stated): band gap 1.55 eV (298 K).", "Measured on CdIn2Se4 (α): band gap 1.61 eV (83 K, indirect, unpolarized, photoconductivity).", "Measured on CdIn2Se4 (P-42m): density 5.54 g/cm³ (direct experimental density, not x-ray).", "Measured on CdIn2Se4 (tetragonal pseudocubic, P-42m): density 5.54 g/cm³.", "Measured on CdIn2Se4 (β): smallest direct gap 1.49 eV (300 K, absorption).", "Measured on CdIn2Se4 (pseudocubic, P-42m): smallest direct gap 1.72 eV (300 K, optical)."], "structure": {"origin_choice": 2, "cell": {"a": 11.384}, "sites": [["Cd", "8a", 0.125, 0.125, 0.125], ["In", "16d", 0.5, 0.5, 0.5], ["Se", "32e", 0.259, 0.259, 0.259]], "relaxed_in": "r²SCAN+rVV10", "before_relaxation": {"source": "a calculated one from the Materials Project", "space_group": "Fd-3m", "origin_choice": 2, "cell": {"a": 11.577}, "sites": [["Cd", "8a", 0.125, 0.125, 0.125], ["In", "16d", 0.5, 0.5, 0.5], ["Se", "32e", 0.2595, 0.2595, 0.2595]]}}, "notes_on_the_results": {"notes": ["Through its 4 Se, Cd shares corners with 12 In. Through its 6 Se, In shares edges with 6 In, and corners with 6 Cd.", "Another structure of this formula, one from the Materials Project in space group I-4, lies 4 meV per atom below the crystal, which counts as a tie, and its volume is about 9% larger.", "The relaxed crystal is itself among the listed phases, one from the Materials Project, and the Materials Project or the COD lists a sample in its space group.", "No moments survive from a start with parallel spins.", "The band gap is indirect, from a point near k = (0.57, 0.57, 0) to Γ. The least direct gap lies at Γ. Here k is in the reciprocal axes of the conventional cell.", "At its size, the gap in r²SCAN+rVV10 is typically 20 to 40% too narrow, by our tests, and can be under half the real one."], "on_the_method": {"known_error": "On compounds with a large volume per atom in our tests, it missed measured formation enthalpies by 0.06 eV per atom and volumes by 1.7% on average. Its competing phases and elements may have used any of our builds. Put on one zero, their energies agreed within 0.13 meV per atom in nine of ten, but about one magnetic run in fifty ended in another state."}}, "run_times": {"relaxation_and_ground_state": ["The learned potential PET-MAD, first guess at the structure, which DFT may not use (14 atoms): 16 s on 4 vCPUs (AMD EPYC).", "r²SCAN+rVV10 single point, 3 runs (14 atoms): from 19 s (5×5×5 k-mesh) to 22 s (128 k-points) on 4 vCPUs (Intel Xeon), summing to 62 s.", "r²SCAN+rVV10 relaxation (14 atoms, 4×4×4 k-mesh, 4 steps): 11 s on 16 vCPUs (Intel Xeon).", "r²SCAN+rVV10 single point with band energies (14 atoms, 4×4×4 k-mesh, bands at 33 k-points): 11 s on 16 vCPUs (Intel Xeon).", "r²SCAN+rVV10 single point with band energies (14 atoms, 4×4×4 k-mesh, bands at 9 k-points): 15 s on 4 vCPUs (Intel Xeon).", "Together these used 12 vCPU-minutes."]}}